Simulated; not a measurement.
{"formula": "Rb3BiCl6", "space_group": "P2_1/c", "property": "orbital make-up of the electronic states", "method": {"name": "r²SCAN+rVV10, with Löwdin's projections of the states", "program": "our DFT code", "known_error": "In our tests on 61 crystals, our DFT code and VASP agreed within 0.05 eV on a centre and 1 point on a share nine times in ten, but another choice of orbitals often changes a share by 10 to 60% of itself, and typically moves a centre by 0.1 eV, or by 0.3 for an early metal's d and 0.7 for a metal's p."}, "notes": ["Our DFT code projects the states on free atoms' orbitals, made orthogonal by Löwdin's method, and our own script averages over energy, so counts and shares are approximate.", "A shell's centre is the mean energy of the middle 80% of its filled states, over all its element's atoms, and its marks are the means around their 10% and 90% points. Its count includes its share of the bonds, so a formally empty shell has one too.", "Energies are from the valence-band top, and states are counted down to −17 eV. A shell may have gaps between its marks, so its centre is a mean and needn't be a level. Weight in a distant band can pull a mark far out, and the centre too.", "The shares of the highest filled and the lowest empty state are means over any states that are degenerate with them. Those within 0.3 eV can differ, since a flatter band nearby can outweigh that state.", "The rest of the states lies in shells that aren't named, such as most elements' outer s, or in no orbital, as between the atoms. Most metals' empty p shells aren't projected on, so their neighbours' counts and shares take in part of that weight.", "These states are calculated without spin–orbit coupling, which would split Bi 6p and Rb 4p.", "The remaining notes are on the crystal's structure and ground state.", "Without spin–orbit coupling, the gap in r²SCAN+rVV10 of a compound of Pb, Bi or Po can be far wider than the real one, as it is in PbTe and Bi₂Te₃.", "With spin–orbit coupling a gap in r²SCAN+rVV10 is usually too narrow, so it needn't be nearer the real one than the gap without."], "values": {"filled_shells": {"Rb 4p": {"electrons_per_atom": 6.0, "centre_eV": -8.84, "lower_mark_eV": -9.0, "upper_mark_eV": -8.7}, "Bi 6s": {"electrons_per_atom": 2.0, "centre_eV": -8.56, "lower_mark_eV": -12.7, "upper_mark_eV": -1.0}, "Bi 6p": {"electrons_per_atom": 1.8, "centre_eV": null, "lower_mark_eV": null, "upper_mark_eV": -2.9}, "Cl 3p": {"electrons_per_atom": 5.6, "centre_eV": -1.35, "lower_mark_eV": -2.7, "upper_mark_eV": -0.7}}, "shares_within_0.3_eV_of_the_valence_band_top_percent": {"Cl 3p": 83, "Bi 6s": 15, "the rest": 2}, "shares_within_0.3_eV_of_the_conduction_band_bottom_percent": {"Bi 6p": 60, "Cl 3p": 22, "the rest": 17}, "shares_of_the_highest_filled_state_percent": {"Cl 3p": 83, "Bi 6s": 15, "the rest": 2}, "shares_of_the_lowest_empty_state_percent": {"Bi 6p": 55, "Cl 3p": 20, "the rest": 25}}, "structure": {"cell": {"a": 7.533, "b": 8.278, "c": 12.914, "beta": 122.96}, "sites": [["Rb", "2a", 0, 0, 0], ["Rb", "4e", 0.2103, 0.0832, 0.7446], ["Bi", "2d", 0.5, 0, 0.5], ["Cl", "4e", 0.1526, 0.1703, 0.4479], ["Cl", "4e", 0.2668, 0.7225, 0.4254], ["Cl", "4e", 0.403, 0.058, 0.2684]], "relaxed_in": "r²SCAN+rVV10", "starting_structure": "a calculated one from the Open Quantum Materials Database"}, "ground_state": {"method": "r²SCAN+rVV10", "program": "our DFT code", "energy_above_hull_meV_per_atom": 20, "magnetic_order": "none"}, "notes_on_the_results": {"notes": ["Part of Bi 6p lies far down, among the s bands, which pull its lower mark down to −13.7 eV, and can pull its centre too, which comes out at −4.33 eV, so neither is given as a value.", "The highest energy at which Rb 4p holds most of the states is −8.55 eV, and the next band begins 5.40 eV above that.", "The remaining notes are on the crystal's structure and ground state.", "The crystal lies 20 meV per atom above another structure of this formula, one built by analogy with a form of Rb₃TlCl₆, in space group P2_1/c too but with its atoms arranged differently."]}, "run_times": {"this_property": ["Our DFT code, r²SCAN+rVV10 single point with density of states (20 atoms, 36 k-points, 280-point k-mesh for the density of states): 32 s on 16 vCPUs (AMD EPYC)."]}}